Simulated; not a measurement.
{"formula": "Ca(OH)2", "space_group": "P-3m1", "property": "relaxed structure and ground state", "method": {"name": "r²SCAN+rVV10", "program": "dft", "in_general": "The crystal is relaxed with density functional theory in a plane-wave PAW code, using r²SCAN+rVV10, with spin. That is r²SCAN, a meta-GGA functional, with the nonlocal rVV10 term for dispersion forces. DFT starts from a learned potential's guess (PET-MAD or PET-OMat) where that lies near the starting structure, and from the starting structure too where the guess goes far. A few collinear magnetic orders are tried wherever a moment survives, and the relaxation keeps the starting symmetry unless such an order lowers it. All this is at 0 K, for perfectly ordered crystals, without zero-point energy, spin–orbit coupling or a Hubbard U."}, "values": {"volume_Å3_per_atom": 10.5, "density_g_per_cm3": 2.34, "formation_energy_eV_per_atom": -2.052, "cohesive_energy_eV_per_atom": 4.57, "band_gap_eV": 4.91, "least_direct_gap_eV": 4.91, "magnetic_order": "none"}, "structure": {"cell": {"a": 3.568, "c": 4.762}, "sites": [["Ca", "1a", 0, 0, 0], ["O", "2d", "1/3", "2/3", 0.2402], ["H", "2d", "1/3", "2/3", 0.4426]], "relaxed_in": "r²SCAN+rVV10", "starting_structure": "a measured one from the Crystallography Open Database", "before_relaxation": {"space_group": "P-3m1", "cell": {"a": 3.589, "c": 4.911}, "sites": [["Ca", "1a", 0, 0, 0], ["O", "2d", "1/3", "2/3", 0.2341], ["H", "2d", "1/3", "2/3", 0.4285]]}}, "measured": ["Measured at an unlisted temperature: a = 3.589 Å and c = 4.911 Å (Acta Crystallographica B 49, 812, 1993; COD 1001769). The relaxed volume is 4.2% smaller. In the measured cell, the relaxed fractional coordinates put every atom within 0.07 Å of its measured place."], "notes_on_the_results": {"notes": ["Relaxed Ca(OH)₂: space group P-3m1, 5 atoms in the primitive cell, 10.50 Å³ per atom, 2.34 g/cm³", "Neighbours: Ca has 6 O at 2.36 Å [CaO₆ octahedron, angles 82 to 98°]. O has 1 H at 0.96 Å and 3 Ca at 2.36 Å. H has 1 O at 0.96 Å, and faces 3 O at 2.55 Å (O–H···O 126°). The shortest Ca–Ca distance is 3.57 Å.", "The strongest bonds, judged by their lengths, form layers, and the shortest contact between those is H–H at 2.13 Å. Between atoms other than H it is O–O at 3.22 Å.", "Formation energy: −2.052 eV per atom, from fcc Ca (space group Fm-3m), O₂ molecules and H₂ molecules.", "Cohesive energy: 4.57 eV per atom, from free atoms. The elements' own are Ca 2.21, O 2.85, H 2.34.", "Magnetism: no moments survive from a start with parallel spins.", "Band gap (r²SCAN+rVV10): 4.91 eV, direct, at Γ."]}, "run_times": {"this_calculation": ["r²SCAN+rVV10 single point (5 atoms, 240 k-points, spin-polarised): 5 s on 4 vCPUs (Intel Xeon).", "r²SCAN+rVV10 relaxation, 2 runs (5 atoms): 6 s (864 k-points, 2 steps) and 13 s (240 k-points, 10 steps) on 4 vCPUs (Intel Xeon).", "r²SCAN+rVV10 single point with band energies, 2 runs (5 atoms, 240 k-points): 2 s (bands at 3 k-points) and 3 s (bands at 131 k-points) on 4 vCPUs (Intel Xeon).", "Together these used 1.9 vCPU-minutes."]}}